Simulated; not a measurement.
{"formula": "MnAl2", "space_group": "C2/c", "property": "orbital make-up of the electronic states", "method": {"name": "r²SCAN, with Löwdin's projections of the states", "program": "our DFT code", "known_error": "In our tests on 61 crystals, our DFT code and VASP agreed within 0.05 eV on a centre and 1 point on a share nine times in ten, but another choice of orbitals often changes a share by 10 to 60% of itself, and typically moves a centre by 0.1 eV, or by 0.3 for an early metal's d and 0.7 for a metal's p."}, "notes": ["Our DFT code projects the states on free atoms' orbitals, made orthogonal by Löwdin's method, and our own script averages over energy, so counts and shares are approximate.", "A shell's centre is the mean energy of the middle 80% of its filled states, over all its element's atoms, and its marks are the means around their 10% and 90% points. Its count includes its share of the bonds, so a formally empty shell has one too.", "Energies are from the Fermi level, and states are counted down to −12 eV, or −17 for Al 3p. A shell may have gaps between its marks, so its centre is a mean and needn't be a level. Weight in a distant band can pull a mark far out, and the centre too.", "Densities of states are of both spins, and are converged to about 5%, except beside narrow peaks and in dips. Those at the Fermi level are averaged over about 0.1 eV, so beside a steep edge they take in its tail.", "The rest of the states lies in shells that aren't named, such as most elements' outer s, or in no orbital, as between the atoms. Most metals' empty p shells aren't projected on, so their neighbours' counts and shares take in part of that weight.", "The remaining notes are on the crystal's structure and ground state.", "r²SCAN can give a metal moments that are too large, or that the real one lacks, and can choose the wrong order."], "values": {"filled_shells": {"Mn 3d": {"electrons_per_atom": 5.9, "centre_eV": -2.21, "lower_mark_eV": -4.0, "upper_mark_eV": -0.6}, "Al 3p": {"electrons_per_atom": 2.3, "centre_eV": -3.99, "lower_mark_eV": -8.2, "upper_mark_eV": -0.9}}, "states_at_the_fermi_level_per_eV_per_atom": 0.34, "mean_states_per_eV_per_atom_in_ranges_from_the_fermi_level": {"−1.5 to 0 eV": 0.61, "−0.3 to 0 eV": 0.46, "0 to 0.3 eV": 0.31, "0 to 1.5 eV": 0.4}, "shares_at_the_fermi_level_percent": {"Mn 3d": 49, "Al 3p": 36, "the rest": 15}, "states_at_the_fermi_level_per_eV_per_atom_of_its_element": {"Mn 3d": 0.5, "Al 3p": 0.18}}, "structure": {"cell": {"a": 4.767, "b": 8.077, "c": 4.787, "beta": 113.13}, "sites": [["Mn", "4e", 0, 0.0962, 0.25], ["Al", "4e", 0, 0.4272, 0.25], ["Al", "4e", 0, 0.7656, 0.25]], "relaxed_in": "r²SCAN", "starting_structure": "a calculated one from the Alexandria database"}, "ground_state": {"method": "r²SCAN", "program": "our DFT code", "energy_above_hull_meV_per_atom": 32, "magnetic_order": "antiferromagnetic"}, "notes_on_the_results": {"notes": ["Within 1.5 eV of the Fermi level the density of states, per eV and atom and averaged over about 0.1 eV, is highest (0.71) at −1.35 eV. Within 1.5 eV of the Fermi level it is lowest (0.29) at +0.25 eV.", "The remaining notes are on the crystal's structure and ground state.", "The crystal's relaxation began in space group Fddd with 6 atoms in the primitive cell, and didn't keep that symmetry."]}, "run_times": {"this_property": ["Our DFT code, r²SCAN single point with density of states (12 atoms, 320 k-points, 1,800-point k-mesh for the density of states, spin-polarised): 37 s on 16 vCPUs (AMD EPYC)."]}}